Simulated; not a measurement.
{"material": "AlN with La on 8.33% of the cation sites, as a (0001) film at -3% biaxial strain", "series": ["AlN with 4 X on cation sites, in a cell of 48 formula units, as a film at -3% strain: the element X changes", "AlN with 4 La on cation sites, in a cell of 48 formula units, as a film: the strain changes", "Wurtzites with 4 La on cation sites, in a cell of 48 formula units, as a film at -3% strain: the host changes", "AlN with n La on cation sites, in a cell of 48 formula units, as a film at -3% strain: the number n changes"], "method": "Plane-wave PAW DFT in our DFT code, with static nuclei, in a neutral periodic cell of 48 formula units, Al44La4N48. Structures were searched with the learned potential PET-MAD, which also proposed the steps, and relaxed on r²SCAN+rVV10's forces at the k-point (¼, ¼, ¼). Values in r²SCAN, PBEsol and LDA are each relaxed again in that functional, on its own lattice, and HSE06's are single points on the r²SCAN+rVV10 structures. Energies, gaps and charges are taken on four k-points that include Γ, after a search for lower electronic states, which also tries spin in the main method, and in the others if the gap is narrow. A gap is between the last filled and the first empty level there, a defect's included. The smooth cutoff is centred at 570 eV, or 510 eV in HSE06. The film is a bulk cell with no surfaces, whose plane is held at this strain from the same composition's stress-free wurtzite phase (positive is tensile). Its height is free. The cations are in one fixed quasi-random arrangement. Coordinations are Hoppe's effective ones, with their weighted bond lengths. The dopants' and vacancies' sites aren't searched again in the reversed state, so it can differ in energy. Uniform reversal is a climbing elastic band on which the columns of atoms along c are held in step. The atoms are otherwise free. A barrier is its top over the starting state. That top wasn't tested for a second unstable direction, so a lower way may lie beside it. The polarisation is half the charge that a reversal moves along c, by Berry phases. Those phases, and the images' and the reversed state's energies, are at (¼, ¼, ¼). The steepest slope is the field along c at which the band's own path would run downhill throughout. Nothing is relaxed in a field, so it only estimates the intrinsic coercive field. Real films switch by nuclei and moving walls, at lower fields. The free path holds no atoms, and its barrier depends on the cell's size. It was searched with PET-MAD, on which its way between the saddles rests. The other methods have only the saddle that is highest in the main one.", "known_errors": ["The checks against measurements give mean differences, for r²SCAN+rVV10 unless another method is named. Our marks were set beforehand. A value's is in brackets, and changes between compositions or stresses have to be within 50% of their size, with 80% going the right way.", "The polarisation, against the remanent one of AlScN, AlBN, AlYN, AlGdN, GaScN and ZnMgO films: 7% off on 15 values (mark 10%); the changes are 37% off; 6 of 6 go the right way. This met our marks.", "The steepest slope of a uniform reversal's energy against its polarisation, in stress-free cells, against alloy films' coercive fields: 4.0 times as large on 9 values (mark 50%). This missed our marks. In clamped AlScN it's 6 times. Films switch by nuclei and moving walls.", "That slope's relative changes, against those of coercive fields: the changes are 39% off; 12 of 14 go the right way. This met our marks.", "Barriers have no measured values. Other dopants weren't checked, nor the effects of vacancies.", "VASP's r²SCAN+rVV10 differs by 1% on 6 barriers (of 228 meV per formula unit on average).", "In undoped crystals, on 24 barriers (of 409 meV per formula unit on average), the differences from the RPA are 3% for r²SCAN+rVV10, 4% for r²SCAN, 8% for PBEsol, 4% for LDA and 2% for HSE06.", "The free path is searched twice, the second time harder, and the lower sound one is kept. ", "Our DFT code warns that the Berry phases' mesh is coarse, but 2×2×4 k-points changed 7 polarisations by 0.2% at most.", "Another quasi-random arrangement of the dopants changed 12 uniform barriers by 4% on average, and 19 meV per formula unit at most."], "doubts": ["Some of these results are doubtful; see the notes after them."], "starting_state": {"r²SCAN+rVV10": {"a_A": 3.084, "c_A": 5.171, "c_over_a": 1.677, "mean_u": 0.3741, "least_and_most_buckling_of_a_column_A": [0.43, 0.76], "volume_per_cation_site_A3": 21.3, "by_element": {"Al": {"coordination": 4.0, "bond_A": 1.878, "bader_charge_e": 2.5}, "La": {"coordination": 4.0, "bond_A": 2.28, "bader_charge_e": 1.78}, "N": {"coordination": 3.7, "bond_A": 1.881, "bader_charge_e": -2.44}}, "mean_stress_in_the_plane_GPa": -13.4}, "gap_eV": {"r²SCAN+rVV10": 3.44, "HSE06": 4.3}}, "uniform_reversal": {"by the layered hexagonal structure": {"motion": "Each buckled layer flattens, and buckles the other way.", "barrier_meV_per_formula_unit": {"r²SCAN+rVV10": 581.7, "PBEsol": 561.2, "LDA": 581.5, "HSE06": 574.5}, "polarisation_uC_per_cm2": {"r²SCAN+rVV10": 141.9, "r²SCAN": 141.3, "PBEsol": 141.2, "LDA": 143.7}, "steepest_slope_as_a_field_there_and_back_MV_per_cm": {"PBEsol": [57.2, 54.3], "LDA": [59.3, 56.6]}, "reversed_state's_energy_meV_per_formula_unit": {"r²SCAN+rVV10": 0.3, "r²SCAN": 0.3, "PBEsol": 0.3, "LDA": 0.2}, "no_field": "In r²SCAN+rVV10 and r²SCAN the band takes another way, or is too irregular for one.", "r²SCAN+rVV10": {"anions'_mean_travel_against_the_cations_A": 1.302, "effective_charge_of_an_anion_over_that_travel_e": -2.9, "images": {"charge_switched_uC_per_cm2": [0.0, 0.2, 1.8, 9.3, 28.7, 62.4, 97.3, 130.4, 159.3, 189.5, 219.7, 247.9, 270.5, 282.0, 283.7], "energy_meV_per_formula_unit": [0.0, 2.6, 19.2, 74.3, 222.5, 442.7, 558.8, 582.1, 574.4, 537.7, 434.4, 263.6, 98.5, 16.0, 0.3], "largest_force_left_eV_per_A": 0.04}}, "top": {"r²SCAN+rVV10": {"a_A": 3.084, "c_A": 5.451, "c_over_a": 1.767, "mean_u": 0.4894, "least_and_most_buckling_of_a_column_A": [0.03, 0.08], "volume_per_cation_site_A3": 22.45, "by_element": {"Al": {"coordination": 3.4, "bond_A": 1.813, "bader_charge_e": 2.49}, "La": {"coordination": 3.0, "bond_A": 2.229, "bader_charge_e": 1.78}, "N": {"coordination": 3.2, "bond_A": 1.814, "bader_charge_e": -2.44}}, "mean_stress_in_the_plane_GPa": -22.0}, "gap_eV": {"r²SCAN+rVV10": 2.59, "HSE06": 3.27}}}}, "lowest_free_path_found": {"search": "PET-MAD relaxed 10 paths, towards 1 reversed state. The one that was kept, by its r²SCAN+rVV10 top, began as the route by the layered hexagonal structure, taken by single columns. It has 22 high summits in PET-MAD, of which r²SCAN+rVV10 refined 1.", "barrier_meV_per_formula_unit": {"r²SCAN+rVV10": 58.5, "r²SCAN": 52.0, "PBEsol": 61.2, "LDA": 64.6, "HSE06": 52.3}, "r²SCAN+rVV10": {"barrier_eV_per_cell": 2.81, "barrier_over_the_lowest_uniform_one": 0.1, "columns_at_the_top": {"under a fifth of the way": 8, "on their way": 1, "over four fifths of the way": 15}}, "top": {"r²SCAN+rVV10": {"a_A": 3.084, "c_A": 5.338, "c_over_a": 1.731, "mean_u": 0.5329, "least_and_most_buckling_of_a_column_A": [-0.8, 0.85], "volume_per_cation_site_A3": 21.99, "by_element": {"Al": {"coordination": 3.9, "bond_A": 1.87, "bader_charge_e": 2.5}, "La": {"coordination": 4.0, "bond_A": 2.309, "bader_charge_e": 1.82}, "N": {"coordination": 3.7, "bond_A": 1.872, "bader_charge_e": -2.44}}, "mean_stress_in_the_plane_GPa": -12.7}, "gap_eV": {"r²SCAN+rVV10": 2.95, "HSE06": 3.76}}}, "changes": {"from": "AlN with La on 8.33% of the cation sites, as a (0001) film at 0% biaxial strain", "the barrier to uniform reversal by the layered hexagonal structure, in meV per formula unit": {"r²SCAN+rVV10": 135.7, "PBEsol": 152.7, "LDA": 160.2, "HSE06": 134.8, "methods_agree_on_the_sign": "yes among these, but there is no value in r²SCAN"}, "the barrier on the lowest free path found, in meV per formula unit": {"r²SCAN+rVV10": -0.1, "r²SCAN": -1.1, "PBEsol": 1.2, "LDA": 1.7, "HSE06": -1.5, "methods_agree_on_the_sign": "too close to tell"}, "the polarisation that reverses by the layered hexagonal structure, in μC/cm²": {"r²SCAN+rVV10": 14.7, "r²SCAN": 14.3, "PBEsol": 15.1, "LDA": 15.5, "methods_agree_on_the_sign": "yes"}}, "r²SCAN+rVV10_structure_at_the_top_by_the_layered_hexagonal_structure": {"cell_A": [[9.252, 0.0, 0.0], [0.0, 10.684, 0.0], [0.0, 0.0, 10.901]], "fractional_positions": {"Al": "0.0057 0.9991 0.0166; 0.1623 0.2484 0.9869; 0.0061 0.1699 0.2086; 0.1617 0.4231 0.1758; 0.9839 0.9890 0.3987; 0.1548 0.2614 0.4409; 0.0012 0.1671 0.7070; 0.1674 0.4089 0.7661; 0.9968 0.4979 0.9296; 0.1595 0.7498 0.9704; 0.0075 0.6617 0.2241; 0.1721 0.9075 0.2002; 0.9832 0.4956 0.5465; 0.1554 0.7603 0.4831; 0.0049 0.6658 0.7483; 0.1583 0.9179 0.7387; 0.3303 0.9926 0.9619; 0.5089 0.2517 0.0088; 0.3309 0.1663 0.1670; 0.5147 0.4223 0.1980; 0.5134 0.2610 0.3859; 0.3359 0.1647 0.7752; 0.3398 0.4935 0.9817; 0.5077 0.7474 0.9320; 0.3357 0.6710 0.1654; 0.4908 0.9239 0.2153; 0.4961 0.7595 0.5479; 0.3249 0.6636 0.7773; 0.5045 0.9227 0.7665; 0.6666 0.9957 0.9787; 0.8370 0.2451 0.0051; 0.6726 0.1564 0.1917; 0.8385 0.4249 0.1792; 0.6775 0.0051 0.4746; 0.8353 0.2553 0.4167; 0.6705 0.1555 0.7276; 0.8242 0.3993 0.7721; 0.6633 0.4988 0.9600; 0.8311 0.7444 0.9358; 0.8307 0.9046 0.1726; 0.6846 0.5029 0.4715; 0.8368 0.7629 0.5424; 0.6691 0.6580 0.7271; 0.8484 0.9269 0.7720", "La": "0.3213 0.0315 0.5171; 0.4918 0.4020 0.6513; 0.3062 0.5143 0.4145; 0.6597 0.6682 0.2818", "N": "0.9935 0.9981 0.2011; 0.1697 0.2581 0.1756; 0.0023 0.1617 0.4096; 0.1257 0.4133 0.4823; 0.0016 0.0011 0.7037; 0.1695 0.2425 0.7406; 0.0003 0.1615 0.9953; 0.1662 0.4154 0.9494; 0.0029 0.4971 0.2247; 0.1644 0.7382 0.1765; 0.9990 0.6665 0.5253; 0.1490 0.9105 0.4196; 0.9919 0.4906 0.7399; 0.1656 0.7583 0.7659; 0.9977 0.6618 0.9368; 0.1698 0.9147 0.0091; 0.3296 0.0089 0.2087; 0.5012 0.2491 0.1911; 0.3424 0.2352 0.4511; 0.5463 0.4329 0.3791; 0.3242 0.9959 0.7635; 0.4935 0.2003 0.6895; 0.3380 0.1647 0.9793; 0.4975 0.4063 0.9598; 0.3364 0.5002 0.1682; 0.4706 0.7639 0.2240; 0.3353 0.7055 0.4792; 0.5248 0.9221 0.5214; 0.3094 0.5093 0.7229; 0.4965 0.7490 0.7439; 0.3356 0.6639 0.9541; 0.4993 0.9136 0.9480; 0.6628 0.9871 0.1739; 0.8357 0.2562 0.1997; 0.6700 0.1609 0.4087; 0.8316 0.4077 0.4860; 0.6776 0.9975 0.7692; 0.8310 0.2433 0.7119; 0.6709 0.1631 0.0003; 0.8395 0.4048 0.9543; 0.6737 0.4978 0.1480; 0.8578 0.7552 0.2269; 0.6655 0.6591 0.5409; 0.8309 0.9103 0.4628; 0.6699 0.4969 0.7688; 0.8347 0.7581 0.7389; 0.6678 0.6690 0.9606; 0.8446 0.9119 0.9713"}}, "notes_on_the_results": {"doubts": ["In r²SCAN the band by the layered hexagonal structure settled on another way than in r²SCAN+rVV10, so its top (544.2 meV per formula unit) isn't counted as this route's barrier."]}, "run_times": ["one route's r²SCAN+rVV10 relaxations and elastic bands in our DFT code, with starts and steps from PET-MAD (96 atoms): 2,361 s on 8 vCPUs (AMD EPYC).", "a search for paths with PET-MAD, and its r²SCAN+rVV10 saddles in our DFT code, 2 runs (96 atoms): 2,181 to 8,444 s each on 16 vCPUs (Intel Xeon).", "r²SCAN+rVV10 single points in our DFT code, with a search for lower electronic states and Bader charges (96 atoms): 778 s on 8 vCPUs (Intel Xeon).", "the phases, bands and saddle relaxed again in r²SCAN, in our DFT code, with steps from PET-MAD (96 atoms): 4,065 s on 8 vCPUs (Intel Xeon).", "r²SCAN single points in our DFT code, with a search for lower electronic states (96 atoms): 240 s on 8 vCPUs (Intel Xeon).", "the phases, bands and saddle relaxed again in PBEsol, in our DFT code, with steps from PET-MAD (96 atoms): 929 s on 8 vCPUs (Intel Xeon).", "PBEsol single points in our DFT code, with a search for lower electronic states (96 atoms): 124 s on 8 vCPUs (Intel Xeon).", "the phases, bands and saddle relaxed again in LDA, in our DFT code, with steps from PET-MAD (96 atoms): 967 s on 8 vCPUs (Intel Xeon).", "LDA single points in our DFT code, with a search for lower electronic states (96 atoms): 122 s on 8 vCPUs (Intel Xeon).", "HSE06 single points in our DFT code, with a search for lower electronic states (96 atoms): 26 s on one H100.", "r²SCAN+rVV10 single points in our DFT code, with a search for lower electronic states and Berry phases (96 atoms): 186 s on 8 vCPUs (Intel Xeon).", "r²SCAN single points in our DFT code, with a search for lower electronic states and Berry phases (96 atoms): 636 s on 8 vCPUs (Intel Xeon).", "PBEsol single points in our DFT code, with a search for lower electronic states and Berry phases (96 atoms): 224 s on 8 vCPUs (Intel Xeon).", "LDA single points in our DFT code, with a search for lower electronic states and Berry phases (96 atoms): 171 s on 8 vCPUs (Intel Xeon)."]}